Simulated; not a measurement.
{"formula": "ScCoAl4", "space_group": "Pmma", "property": "plasma frequency and Fermi velocity", "method": {"name": "r²SCAN", "program": "The DFT code and BoltzTraP2 26.3.1", "known_error": "In our tests on 28 metals, its plasma frequencies missed the measured ones by 13% in the median and were mostly too high, most of all in the magnets Fe and FeSn, at 1.7 and 2.6 times the measured."}, "notes": ["BoltzTraP2 interpolated the bands from 1232 irreducible k-points. The sums over the Fermi surface are at 300 K, without spin–orbit coupling. The plasma frequency is Drude's, unscreened. All electrons are taken to have one mean free path λ, which isn't calculated. Correlations that make electrons heavier are left out.", "The remaining notes are on the crystal's structure and ground state.", "r²SCAN puts the magnetic metals Cr, Fe and Co too low in energy beside many of their compounds, so one that has been made can seem unstable, most of all where that element is among its competing phases."], "structure": {"cell": {"a": 7.532, "b": 3.892, "c": 6.49}, "sites": [["Sc", "2e", 0.25, 0, 0.3898], ["Co", "2e", 0.25, 0, 0.8016], ["Al", "2a", 0, 0, 0], ["Al", "2f", 0.25, 0.5, 0.0498], ["Al", "4j", 0.0671, 0.5, 0.6902]], "relaxed_in": "r²SCAN", "starting_structure": "a calculated one from the Alexandria database"}, "values": {"plasma_frequency_eV": 2.32, "rms_fermi_velocity_1e5_m_per_s": 3.05, "resistivity_times_mean_free_path_1e-16_ohm_m2": 32.1, "lowest_plasma_frequency_eV": 2.27, "highest_plasma_frequency_eV": 2.38, "resistivity_times_mean_free_path_along_best_axis_1e-16_ohm_m2": 30.5, "resistivity_times_mean_free_path_along_worst_axis_1e-16_ohm_m2": 34.2}, "ground_state": {"method": "r²SCAN", "program": "dft", "energy_above_hull_meV_per_atom": 66, "magnetic_order": "none"}, "notes_on_the_results": {"notes": ["The plasma frequency is 2.38 eV along a, 2.32 along c and 2.27 along b, with a root mean square of 2.32. On their own k-mesh, these sums have 0.35 states per eV and atom at the Fermi level.", "The resistivity times λ is 30.5 × 10⁻¹⁶ Ω m² along a, 31.8 along b and 34.2 along c, with a harmonic mean of 32.1."]}, "run_times": {"this_property": ["r²SCAN single point with band energies, 7 runs (12 atoms, 240 k-points): from 10 s (bands at 78 k-points) to 26 s (bands at 1,232 k-points) on 16 vCPUs (AMD EPYC), summing to 1.7 min.", "BoltzTraP2, band interpolation and Boltzmann transport, 4 runs (12 atoms, 7 bands): from 4 s (78 irreducible k-points) to 12 s (1,232 irreducible k-points) on 4 vCPUs (AMD EPYC), summing to 24 s.", "Together these used 28 vCPU-minutes."]}}